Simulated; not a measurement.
{"formula": "K4Re2OCl10", "space_group": "I4/mmm", "property": "a calculation that gave no result", "of": {"calculation": "a fit to the energies of spin orders", "settings": {"transition": "Néel"}}, "method": {"name": "a fit to the energies of spin orders, for the crystal as relaxed in r²SCAN+rVV10", "program": "The DFT code for the ground state"}, "notes": ["The remaining notes are on the crystal's structure and ground state.", "Without a U, the gap in r²SCAN+rVV10 of a compound with moments on an open d shell can be several times too narrow.", "With spin–orbit coupling a gap in r²SCAN+rVV10 is usually too narrow, so it needn't be nearer the real one than the gap without.", "The magnetic orders were compared without spin–orbit coupling, which is strong on Re, and can change which is lowest.", "r²SCAN+rVV10 can choose the wrong magnetic order, or give one to a crystal that really has none."], "caution": "The crystal's structure or ground state is in some doubt; see the notes after the results.", "structure": {"cell": {"a": 6.945, "c": 17.648}, "sites": [["K", "4c", 0, 0.5, 0], ["K", "4d", 0, 0.5, 0.25], ["Re", "4e", 0, 0, 0.1063], ["O", "2a", 0, 0, 0], ["Cl", "4e", 0, 0, 0.2422], ["Cl", "16m", 0.2424, 0.2424, 0.112]], "relaxed_in": "r²SCAN+rVV10", "starting_structure": "a calculated one from the Materials Project"}, "ground_state": {"method": "r²SCAN+rVV10", "program": "dft", "energy_above_hull_meV_per_atom": 16, "magnetic_order": "antiferromagnetic"}, "notes_on_the_results": {"notes": ["The calculation in r²SCAN+rVV10 gave no ordering temperature. The couplings were to be fitted to the energies of collinear orders. 10 runs were made, in cells of up to 34 atoms, of which 6 are left out, for moments that changed their sizes or directions. The k-meshes have 15 to 32 points. That leaves too few to fix the couplings, so there are no values. Spins that turn over or change size with their order don't follow a Heisenberg model.", "The remaining notes are on the crystal's structure and ground state.", "The ground state's band edges weren't searched for again with spin–orbit coupling, so its gap with that may be too wide."]}, "run_times": {"this_calculation": ["r²SCAN+rVV10 single point, 13 runs (34 atoms, spin-polarised): from 11 s (16 k-points) to 18 s (15 k-points) on 16 vCPUs (AMD EPYC), summing to 3.1 min.", "r²SCAN+rVV10 single point, 3 runs (17 atoms, 32 k-points, spin-polarised): 21 to 36 s each on 4 vCPUs (AMD EPYC), summing to 80 s.", "Together these used 55 vCPU-minutes."]}}